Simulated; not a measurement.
{"material": "amorphous Ta₇₉La₁₄Al₇ oxide", "nominal_atomic_percent": {"Al": 2.13, "La": 4.26, "O": 69.6, "Ta": 24.01}, "how_its_cells_were_made": "The learned potential PET-MAD-S 1.6 cooled 6 melts of about 99 atoms (starting temperature 4000 to 4500 K) at 88 to 99 K/ps, with its pressure corrected to DFT's, to 45% of their starting temperature, and then to 300 K in a few ps. VASP, in r²SCAN+rVV10 without spin, then relaxed each glass's atoms and volume at 0 K. Springs kept the hot anions from pairing. So fast a quench leaves more disorder than a real glass has, and the composition may really crystallise or unmix.", "cell": "Number 5 of 6. One cell's values scatter about the glass's.", "atoms_in_the_cell": {"Al": 2, "La": 4, "O": 69, "Ta": 24}, "structure": {"method": "A learned potential's quench, last relaxed in r²SCAN+rVV10 by our DFT code.", "cubic_cell_side_angstrom": 11.246, "positions_angstrom": {"Al": [[5.51, 4.4, 5.74], [3.21, 5.27, 0.28]], "La": [[0.33, 1.58, 6.57], [7.36, 9.22, 10.2], [0.15, 8.19, 3.5], [7.64, 7.09, 4.63]], "O": [[5.13, 0.38, 5.44], [7.07, 6.99, 10.91], [4.44, 0.77, 8.62], [0.04, 4.09, 5.84], [9.85, 7.8, 5.55], [0.68, 2.6, 11.05], [10.45, 1.84, 4.59], [8.94, 11.12, 0.01], [3.8, 1.89, 11.03], [2.44, 7.81, 2.98], [9.26, 2.43, 7.05], [11.15, 7.17, 7.57], [0.72, 8.94, 1.02], [2.57, 4.36, 10.2], [6.52, 8.04, 6.53], [3.19, 5.03, 4.23], [2.02, 2.44, 5.03], [7.92, 0.4, 5.89], [7.46, 5.07, 1.6], [0.32, 5.72, 9.44], [1.28, 9.61, 7.94], [1.03, 6.54, 5.04], [7.93, 0.56, 2.85], [3.32, 8.02, 5.93], [6.32, 2.37, 1.54], [2.58, 0.52, 6.94], [5.2, 6.69, 8.79], [9.54, 5.18, 7.56], [1.99, 0.49, 9.67], [7.93, 5.12, 9.36], [5.28, 11.12, 2.77], [4.92, 5.49, 0.22], [10.09, 10.04, 2.67], [8.8, 3.41, 3.06], [4.4, 8.82, 1.36], [10.07, 3.33, 9.61], [9.57, 6.81, 2.7], [6.85, 9.62, 4.13], [4.3, 9.29, 8.0], [7.13, 7.67, 2.29], [2.53, 6.88, 0.26], [9.93, 10.54, 7.08], [0.61, 9.56, 5.34], [1.28, 3.11, 8.03], [2.79, 11.17, 4.26], [0.11, 0.36, 0.36], [9.65, 5.97, 11.1], [6.25, 4.84, 4.15], [9.16, 8.51, 0.49], [9.12, 7.98, 9.01], [2.11, 1.87, 2.06], [4.77, 5.96, 6.11], [8.69, 2.22, 0.5], [9.94, 0.76, 9.04], [2.92, 4.37, 1.72], [7.33, 10.55, 8.38], [6.92, 10.03, 1.17], [5.64, 3.74, 9.55], [2.9, 9.37, 10.2], [6.96, 4.24, 6.78], [4.02, 2.25, 3.6], [0.56, 3.96, 3.08], [2.69, 10.86, 1.2], [6.65, 2.27, 4.24], [7.35, 1.99, 8.67], [5.0, 7.63, 3.75], [9.37, 5.31, 4.87], [6.25, 0.57, 10.76], [4.51, 3.04, 6.24]], "Ta": [[8.46, 0.53, 7.71], [5.29, 1.84, 9.8], [0.89, 3.95, 9.57], [6.05, 5.6, 10.05], [10.34, 3.6, 4.19], [11.0, 9.03, 6.82], [6.98, 3.62, 2.85], [2.87, 10.46, 8.47], [10.31, 9.94, 0.93], [10.79, 5.96, 6.05], [2.04, 1.18, 0.17], [2.65, 8.66, 0.64], [6.76, 0.37, 4.46], [8.19, 3.66, 7.99], [9.73, 6.27, 9.21], [2.44, 3.56, 3.28], [7.43, 0.8, 1.1], [8.5, 6.63, 1.2], [3.5, 0.55, 2.76], [4.87, 7.64, 7.11], [3.36, 6.96, 4.37], [5.92, 9.08, 2.52], [3.61, 1.53, 5.67], [10.11, 1.68, 10.66]]}}, "density": {"method": "The volume that VASP's r²SCAN+rVV10 gave after the learned potential's quench.", "known_error": "It was 4% from the measured density (root mean square) in 45 oxide glasses and dense films.", "g_per_cm3": 7.07}, "thermal_conductivity": {"method": "Calculated by the harmonic theory of Allen and Feldman, in r²SCAN+rVV10 without spin, by our plane-wave PAW DFT code. That relaxed the cell's atoms again at its volume, to 0.003 eV/Å, and found its force constants by perturbation theory, at 500 eV and Γ. They were interpolated to 4×4×4 wavevectors, with the long-ranged forces of the Born charges. A mode's diffusivity sums its couplings to the others by the heat flux, and we gave that sum's delta function a Gaussian's standard deviation of 1.1 meV, which is four spacings of the lower half of the modes. The modes have Bose–Einstein statistics, and the structure is frozen at every temperature. Anharmonicity, the long free paths of sound waves, any electrons' heat and a film's interfaces are left out.", "known_error": "It usually reads low, and it failed its check on films. For about 55 bulk oxide glasses at room temperature, it gave a median 0.8 of the measured value, and 0.65 to 1.1 for eight in ten. About a quarter of those were measured as diffusivities, which we multiplied by our own heat capacities. For 19 oxide and nitride films the median was 0.8 too, but that range was 0.5 to 1.6, and it predicted the changes between one laboratory's films no better than assuming none. In–Zn and In–Ga–Zn oxides read 0.45 to 0.75, and no oxide of Hf or Zr could be checked. Other temperatures are nearly unchecked, and the cold values can be much lower still, as Si₃N₄'s was at 100 K.", "at_300_k_w_per_m_k": 0.647, "along_x_y_and_z_at_300_k_w_per_m_k": [0.603, 0.676, 0.662], "by_temperature_w_per_m_k": {"100 K": 0.346, "150 K": 0.461, "200 K": 0.542, "250 K": 0.602, "300 K": 0.647, "400 K": 0.706, "500 K": 0.741, "600 K": 0.763}}, "dielectric_response": {"method": "Perturbation theory in r²SCAN+rVV10 by our DFT code, on a shifted 2×2×2 mesh, with the ions' part from the harmonic modes at Γ. One soft mode can dominate that part in a cell.", "known_error": "These weren't themselves checked against measurements. In 356 oxide cells both constants were a median 2% above those of a method in VASP, whose static constant erred by about 25% against measured oxides. That one was 1.6 to 1.8 times too high for five of nine films with much La or Zr, and only 0.4 to 0.6 of the four highest measured constants, those of Nb₂O₅, SrTa₂O₆, LaLuO₃ and a bismuth borate.", "electronic_dielectric_constant": 4.02, "static_dielectric_constant": 18.3, "mean_born_charges_e": {"Al": 3.52, "La": 4.38, "O": -2.39, "Ta": 5.84}}, "run_times": ["r²SCAN+rVV10 relaxation, perturbation theory with a field and Allen–Feldman sums in our DFT code (99 atoms): 574 s on 16 vCPUs (AMD EPYC)."]}